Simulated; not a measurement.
{"property": "core-level binding energies and their shifts (XPS)", "surface": "Si(100)-(2×1), with one F on each dimer atom", "species": "SiHCl3 (trichlorosilane), after a reaction on the surface. It is split into Cl2FHSi (with F from the slab, with no bond to the surface) and Cl (bonded to the surface's Si). Within the adsorbate 1 Si–Cl bond opened. Within the slab 1 Si–F bond opened.", "structure_from": "r²SCAN+rVV10 in our DFT code relaxed it, after a search with a learned potential. That search was for the whole adsorbate and met this product on the way, so other products may lie lower, and the barrier to it wasn't calculated. In that functional it lies at -0.72 eV from the clean slab and the free adsorbate.", "series": ["Core levels of the products of the adsorption of the chlorosilanes on Si(100)-(2×1), with one F on each dimer atom, changing the number of Cl", "Core levels of the products of the adsorption of SiHCl3 on Si(100), changing how the surface is ended"], "slab": "The slab was cut from the bulk crystal, with 7 atomic layers and an H-capped back. The lowest 2 layers and their H are held. Here its cell has 57 Si, 17 H, 8 F and 3 Cl in all, on 1.18 nm², which makes 0.85 of the added species per nm².", "definition": "A binding energy is the energy that takes one electron out of that atom's core shell, with the other electrons relaxed and the nuclei held, as in the main line of an X-ray photoelectron spectrum (XPS). It counts from the clean face's vacuum level, with the substrate's own lines held where they are on the clean face, as spectra are aligned in practice. A measured spectrum counts from the sample's Fermi level, and so lies several eV lower, so it's the distances between the lines here, the substrate's included, that compare with one. A shift is this line less the other, so that a positive one is a higher binding energy. Its initial-state part is the change in the depth of the shell's Kohn–Sham level without a hole, and its final-state part is the rest, which is negative where the hole is better screened. Satellites, multiplets and vibrations are left out.", "method": "Plane-wave PAW DFT in VASP 6.6.1, in r²SCAN, HSE06 and PBEsol, all on that one structure, with a cutoff of 450 eV, real-space projectors, Gaussian smearing of 0.05 eV, a shifted 2×2 mesh, and the Coulomb kernel cut off across the vacuum. The PAW files are Si_GW, H, F and Cl_GW. Each energy is the difference of two self-consistent total energies, with and without the hole (ΔSCF). The hole is spherical and has no spin, and the rest of the core is frozen. The runs have no spin. The electron leaves the slab. Our own classical correction turns the thin slab, with a hole in every cell, into a thick solid with one hole. It treats the hole as a charge in a layered dielectric (after Komsa and Pasquarello, Phys. Rev. Lett. 110, 095505, 2013), whose permittivity is the slab's own answer to a field in r²SCAN. With a hole the bands' fillings are held, with few or no empty bands, so VASP's warnings of too few bands and of their order are expected. The energy is minimised until a step gains under 3 meV, or for at most 16 steps (twice, if those still gain over 30), in PBEsol from the ground state's orbitals, and then in each other functional from the last one's. That aims at the state which grows out of the ground state, though where the hole pulls an empty level down, electrons can drift into it. HSE06 took one point of that mesh, plus r²SCAN's change from there to the whole mesh. Charges are Bader's, from critic2, and count the hole's own. They're only a rough guide to a shift, since a hole makes its atom's basin swell, and the border between two atoms of one element moves easily. So a species' gain of Bader electrons overstates what the hole draws from the slab, most of all where its atom is bonded to the surface. A bond here is a distance within about 0.4 Å of the sum of two covalent radii. For H that is 0.3 Å, so a line's fragment may be named without an H that bridges to the surface.", "scale": "The calculation gives only differences, so each functional is made to match one measured line of each element, which no shift depends on: Si 2p3/2 at 107.1 eV in SiH4 gas (our estimate from the 107.3 eV that Ozaki et al., 2016 give for Si 2p, which we take for the doublet's centre); Cl 2p3/2 at 207.39 eV in HCl gas (as given by Beach, 1985); F 1s at 694.31 eV in HF gas (as given by Beach, 1985).", "known_errors": "Our lab check was on bare and ended faces of Si, Ge, diamond and SiC, small organic molecules on Si and Ge, and bare III–V faces. r²SCAN missed 31 measured shifts between two lines of one element in one sample by 0.12 eV on average, or 25% of their mean size (HSE06 by 0.12 eV and PBEsol by 0.14 eV), and by 0.6 at most, and had the right sign in 24 of the 25 of 0.2 eV or more. It missed 6 distances between lines of unlike elements by 0.17 eV on average, or 0.06% (HSE06 by 0.16 eV and PBEsol by 0.24 eV), and by 0.3 at most. In a change of those from one species or surface to another it missed by 0.23 eV, or 25% of the changes' mean size. That met our own marks. It had no case like this one, with such a species on this sort of substrate, so these values' errors may be larger. On the molecules by which we chose the PAW files, r²SCAN's shifts differed on average from those of all-electron PySCF, whose whole core relaxes, by 0.18 eV for Si (7%; 6 molecules; 0.11 eV in the final-state part alone), 0.09 eV for Cl (3%; 7 molecules; 0.03 eV in the final-state part alone) and 0.03 eV for F (3%; 8 molecules; 0.01 eV in the final-state part alone). In tests on a few insulators and semiconductors, a line moved by 0.03 eV on average and 0.16 at most with the holes twice as far apart, at the same coverage (21 holes, in PBEsol); by 0.03 eV on average and 0.10 at most with a thicker slab (9 holes, in PBEsol); by 0.01 eV on average and 0.08 at most with a finer k-mesh (15 holes, in PBEsol); by 0.03 eV on average and 0.13 at most with a cutoff of 600 eV and exact projectors (9 holes, in r²SCAN). No shift of a surface species from a free molecule was checked against measurements, and such a one also has the error of the face's vacuum level. The lines are for this coverage, and include the field of the species in the other cells. In three PBEsol tests outside metals, a quarter of the coverage moved a line by 0.14 to 0.37 eV, or 14 to 27% of the species' change to the vacuum level. A line also depends on its structure: bonds 0.02 Å shorter moved one molecule's Hf 4f by 0.22 eV.", "substrate": {"about": "Its own lines are of a hole on one atom near the clean slab's middle, which is only 6 Å under its outermost atoms, moved by their initial-state shifts to the mean of that element's atoms there.", "binding_energy_eV": {"Si 2p3/2": {"r²SCAN": 105.54, "HSE06": 105.72, "PBEsol": 105.63}}, "standard_deviation_of_those_atoms'_levels_in_r²SCAN_eV": {"Si": 0.11}, "electronic_permittivity_in_the_slab's_middle_in_r²SCAN": 11.3, "change_of_the_vacuum_level_from_the_clean_face's_in_r²SCAN_eV": -0.18}, "lines": [{"line": "Si 2p3/2", "atom": "Si1", "which_is": "Si in Cl2HSi, bonded to H and 2 Cl, and to F of the surface", "atoms_like_it_with_itself": 1, "bond_lengths_ang": {"H": [1.46], "Cl": [2.02, 2.02], "surface F": [1.59]}, "height_over_the_clean_face's_outermost_heavy_atom_ang": 1.8, "binding_energy_eV": {"r²SCAN": 109.01, "HSE06": 109.09, "PBEsol": 108.78}, "shifts": [{"from": "the substrate's own line", "eV": {"r²SCAN": 3.47, "HSE06": 3.37, "PBEsol": 3.15}, "initial-state_part_in_r²SCAN_eV": 1.12, "final-state_part_in_r²SCAN_eV": 2.35}, {"from": "free SiHCl3's Si bonded to H and 3 Cl", "eV": {"r²SCAN": -0.54, "HSE06": -0.51, "PBEsol": -0.6}, "initial-state_part_in_r²SCAN_eV": 0.26, "final-state_part_in_r²SCAN_eV": -0.8}], "in_r²SCAN": {"bader_charge_without_and_with_the_hole_e": [2.93, 2.53], "species'_gain_of_bader_electrons_with_the_hole": 0.21, "correction_for_the_hole's_images_already_included_eV": 3.28}}, {"line": "Cl 2p3/2", "atom": "Cl2", "which_is": "Cl, bonded to Si of the surface", "atoms_like_it_with_itself": 1, "bond_lengths_ang": {"surface Si": [2.05]}, "height_over_the_clean_face's_outermost_heavy_atom_ang": 0.4, "binding_energy_eV": {"r²SCAN": 205.09, "HSE06": 205.11, "PBEsol": 205.02}, "shifts": [{"from": "free SiHCl3's Cl bonded to Si", "eV": {"r²SCAN": -1.51, "HSE06": -1.49, "PBEsol": -1.57}, "initial-state_part_in_r²SCAN_eV": 0.63, "final-state_part_in_r²SCAN_eV": -2.14}], "in_r²SCAN": {"bader_charge_without_and_with_the_hole_e": [-0.72, -0.01], "species'_gain_of_bader_electrons_with_the_hole": 0.25, "correction_for_the_hole's_images_already_included_eV": 2.7}}, {"line": "Cl 2p3/2", "atom": "Cl3", "which_is": "Cl in Cl2HSi, bonded to Si", "atoms_like_it_with_itself": 2, "bond_lengths_ang": {"Si": [2.02]}, "height_over_the_clean_face's_outermost_heavy_atom_ang": 2.6, "binding_energy_eV": {"r²SCAN": 205.89, "HSE06": 205.9, "PBEsol": 205.84}, "shifts": [{"from": "free SiHCl3's Cl bonded to Si", "eV": {"r²SCAN": -0.72, "HSE06": -0.7, "PBEsol": -0.75}, "initial-state_part_in_r²SCAN_eV": 0.23, "final-state_part_in_r²SCAN_eV": -0.95}], "in_r²SCAN": {"bader_charge_without_and_with_the_hole_e": [-0.73, 0.06], "species'_gain_of_bader_electrons_with_the_hole": 0.1, "correction_for_the_hole's_images_already_included_eV": 3.35}}, {"line": "Si 2p3/2", "atom": "Si4", "which_is": "surface Si bonded to 3 Si, and to Cl of the species", "atoms_like_it_with_itself": 1, "bond_lengths_ang": {"Si": [2.35, 2.36, 2.41], "species Cl": [2.05]}, "height_over_the_clean_face's_outermost_heavy_atom_ang": -1.5, "binding_energy_eV": {"r²SCAN": 106.38, "HSE06": 106.55, "PBEsol": 106.38}, "shifts": [{"from": "the substrate's own line", "eV": {"r²SCAN": 0.83, "HSE06": 0.83, "PBEsol": 0.74}, "initial-state_part_in_r²SCAN_eV": 0.58, "final-state_part_in_r²SCAN_eV": 0.25}], "in_r²SCAN": {"bader_charge_without_and_with_the_hole_e": [0.71, -0.51], "correction_for_the_hole's_images_already_included_eV": 2.45}}, {"line": "F 1s", "atom": "F5", "which_is": "surface F bonded to Si of the species", "atoms_like_it_with_itself": 1, "bond_lengths_ang": {"species Si": [1.59]}, "height_over_the_clean_face's_outermost_heavy_atom_ang": 0.3, "binding_energy_eV": {"r²SCAN": 692.28, "HSE06": 692.23, "PBEsol": 692.15}, "in_r²SCAN": {"bader_charge_without_and_with_the_hole_e": [-0.85, -0.04], "correction_for_the_hole's_images_already_included_eV": 3.03}}], "agreement_of_the_functionals": {"shifts_whose_sign_they_agree_on": 5, "shifts_whose_sign_they_disagree_on": 0, "their_mean_span": "0.13 eV, or 9% of the shifts' mean size"}, "clean_face's_top_atoms'_binding_energies_in_r²SCAN_eV": ["F bonded to Si, 0.0 Å deep: 691.65", "Si bonded to F and 3 Si, 1.5 Å deep: 106.64", "Si bonded to 4 Si, 2.7 Å deep: 105.44"], "structure": {"about": "In Å, with z along the outward normal. The atoms with lines are numbered, and the rest of the species and the slab's nearest atoms follow.", "cell_ang": [[10.872, 0.0, 0.0], [0.0, 10.872, 0.0], [0.0, 0.0, 24.0]], "atoms": ["Si1 0.00 0.00 0.00", "Cl2 -0.64 -3.73 -1.32", "Cl3 -1.72 0.65 0.85", "Si4 -0.08 -4.04 -3.27", "F5 -0.35 -0.51 -1.47", "H 1.00 1.06 -0.07", "Cl 0.73 -1.55 1.07", "Si -1.86 -4.92 -4.52", "Si 0.85 -2.20 -4.43", "Si 1.65 -5.73 -3.29", "F -0.67 2.22 -1.76", "F 2.40 -0.89 -1.74", "F -3.44 -0.69 -1.75", "F 2.03 -6.13 -1.79", "Si -0.57 -6.23 -5.98", "Si 2.14 -3.49 -5.93", "Si -1.97 0.63 -4.44", "Si -1.08 2.48 -3.29"]}, "run_times": ["the ground state of a slab in VASP, in PBEsol and then r²SCAN, with its answer to a field (85 atoms): 742 s on 16 vCPUs (AMD EPYC).", "the ground state of a slab in VASP, in PBEsol and then r²SCAN and then HSE06 (85 atoms): 633 s on 16 vCPUs (AMD EPYC).", "a core hole of a slab in VASP, in PBEsol and then r²SCAN, 5 runs (85 atoms): 196 to 324 s each on 16 vCPUs (AMD EPYC, Intel Xeon).", "a core hole of a slab in VASP, in PBEsol and then r²SCAN and then HSE06, 5 runs (85 atoms): 428 to 536 s each on 16 vCPUs (AMD EPYC)."]}